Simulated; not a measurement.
{"formula": "AgBiCdF6", "space_group": "P-6", "property": "electric field gradients and quadrupole couplings", "method": {"name": "r²SCAN", "program": "dft", "known_error": "In our tests on 74 crystals, 83 quadrupole couplings of various elements lay typically 10% from the measured ones, and within 25% four times in five, though small ones can be far off."}, "notes": ["The gradients are for atoms at rest. Vzz is the tensor's principal value of largest size. A coupling is the size of eQVzz/h, for the isotope's tabulated quadrupole moment Q (Stone, IAEA, INDC(NDS)-0833, 2021, and for Bi arXiv:2503.19488). A site's number counts its element's sites in the structure's order. The gradients are calculated with harder PAW data than usual, which can change the gradients at elements other than Bi by about a tenth.", "Spin–orbit coupling is left out, which can move the gradients at and beside Bi. In our tests it moved some heavy elements' by next to nothing, and Bi's in Bi₂Se₃ by over half.", "The remaining notes are on the crystal's structure and ground state.", "r²SCAN puts Cu's and Ag's filled d levels too high, so such a compound's gap is typically 1 to 2 eV too narrow, and can close.", "With spin–orbit coupling a gap in r²SCAN is usually too narrow, so it needn't be nearer the real one than the gap without."], "structure": {"cell": {"a": 6.187, "c": 3.547}, "sites": [["Ag", "1a", 0, 0, 0], ["Bi", "1c", "1/3", "2/3", 0], ["Cd", "1f", "2/3", "1/3", 0.5], ["F", "3j", 0.413, 0.0848, 0], ["F", "3k", 0.0896, 0.7045, 0.5]], "relaxed_in": "r²SCAN", "starting_structure": "a calculated one, made by putting other elements into a structure from the Materials Project or the Crystallography Open Database and relaxing it with the learned potential PET-OMat"}, "values": {"sites": {"Ag": {"Vzz_1e21_V_per_m2": 8.85, "asymmetry": 0.0}, "Bi": {"Vzz_1e21_V_per_m2": -1.69, "asymmetry": 0.0, "Vzz_axis": "along c", "isotope": "209Bi", "quadrupole_coupling_size_MHz": 17.2, "highest_NQR_line_MHz": 2.87}, "Cd": {"Vzz_1e21_V_per_m2": -4.72, "asymmetry": 0.0}, "F1": {"Vzz_1e21_V_per_m2": 2.07, "asymmetry": 0.0}, "F2": {"Vzz_1e21_V_per_m2": -3.8, "asymmetry": 0.22}}}, "ground_state": {"method": "r²SCAN", "program": "dft", "energy_above_hull_meV_per_atom": 0, "magnetic_order": "none"}, "notes_on_the_results": {"notes": ["By Löwdin's projections, Bi's p orbital along the axis of Vzz holds 0.44 electrons, and the two across it 0.43 each on average. These counts move charge from anions to cations, so they compare only between sites with like neighbours, and to about 0.03 electron. In our tests an imbalance of under 0.2 electron followed the gradient poorly.", "The remaining notes are on the crystal's structure and ground state.", "The crystal's relaxation began in space group P3 with 9 atoms in the primitive cell, and ended within 0.03 Å of the higher symmetry of space group P-6."]}, "run_times": {"this_property": ["r²SCAN single point with electric field gradients (9 atoms, 360 k-points, 800 eV cutoff): 39 s on 4 vCPUs (Intel Xeon).", "r²SCAN single point (9 atoms, 360 k-points): 22 s on 4 vCPUs (Intel Xeon).", "Together these used 4.1 vCPU-minutes."]}}